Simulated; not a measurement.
{"formula": "KFe(SO4)2", "space_group": "P-3", "property": "refractive index and optical absorption", "method": {"name": "r²SCAN+U by independent particles, moved to HSE06's gap, without excitons, local fields, phonons or spin–orbit coupling", "program": "dft", "known_error": "We have no test on magnets, and in our tests on 54 other crystals with direct gaps over 1.2 eV, it missed the refractive index measured below the gap by 3% on average."}, "notes": ["In a magnet one shift for all transitions is crude, and those within an ion's own shell, which colour many such crystals, are missing.", "The onsets share the error of HSE06's gap. In our tests on 44 magnetic insulators of 3d metals, HSE06 missed the measured gap, mostly an edge of absorption, by 0.7 eV on average, and was usually too wide.", "The remaining notes are on the crystal's structure and ground state.", "In our tests on oxides, the gap in r²SCAN with a U missed measured ones by 0.5 eV on average, and was about as often too wide as too narrow.", "r²SCAN+U can choose the wrong magnetic order, or give one to a crystal that really has none."], "caution": "Some of these results are doubtful; see the notes after them.", "values": {"refractive_index_at_long_wavelengths": 1.69, "electronic_permittivity": 2.85, "refractive_index_at_589_nm": 1.73, "refractive_index_at_589_nm_by_polarisation": {"across c": 1.73, "along c": 1.74}, "birefringence_at_long_wavelengths": 0.01, "birefringence_at_589_nm": 0.01, "abbe_number": 20, "onset_of_direct_absorption_at_1_per_μm_eV": 3.83, "onset_above_band_gap_eV": 0.1, "onset_of_direct_absorption_at_10_per_μm_eV": 3.9, "direct_absorption_at_589_nm_per_μm": 0, "efficiency_of_an_ideal_solar_cell_0.5_μm_thick_by_direct_absorption_percent": 0.3}, "measured": ["Measured on KFe(SO4)2 (yavapaiite, C2/m): refractive index 1.593 (at 589 nm, least principal value).", "Measured on KFe(SO4)2 (yavapaiite, C2/m): refractive index 1.698 (at 589 nm, greatest principal value).", "Measured on KFe(SO4)2 (yavapaiite, C2/m): refractive index 1.684 (at 589 nm, middle principal value)."], "structure": {"cell": {"a": 4.836, "c": 7.984}, "sites": [["K", "1a", 0, 0, 0], ["Fe", "1b", 0, 0, 0.5], ["S", "2d", "1/3", "2/3", 0.2861], ["O", "2d", "1/3", "2/3", 0.1045], ["O", "6g", 0.0666, 0.3592, 0.3495]], "relaxed_in": "r²SCAN+U (U = 2.5 eV on Fe)", "starting_structure": "a calculated one from the Open Quantum Materials Database"}, "ground_state": {"method": "r²SCAN+U", "program": "dft", "energy_above_hull_meV_per_atom": 0, "magnetic_order": "antiferromagnetic"}, "notes_on_the_results": {"notes": ["Every transition is moved up by 1.12 eV, which makes the least direct gap 3.73 eV, as in HSE06. That is also its band gap.", "The transition across r²SCAN+U's least direct gap is forbidden or nearly so: its Kane energy 2|p|²/m is under 0.01 eV. No transition at that point up to 3.0 eV higher has a mean Kane energy of 1 eV.", "The polarisations' onsets lie close together: their spread, from where one reaches 1 per μm to where all do, is 0.05 eV.", "Up to 11 eV, the mean ε₂, smoothed by 0.1 eV, has peaks of 2.9 at 4.2 eV, 1.6 at 5.1 eV, 1.4 at 6.9 eV and 0.43 at 8.2 eV.", "The order of its spins splits polarisations that the given structure makes alike, so the spread of the onsets is unsure, and the birefringence may owe something to that order."]}, "run_times": {"this_property": ["HSE06 single point with band energies (24 atoms, 32 k-points, bands at 2 k-points, spin-polarised): 2.4 min on 16 vCPUs (Intel Xeon).", "r²SCAN+U single point with independent-particle optics (24 atoms, 144 k-points, 166 bands, k·p interpolation between the k-points, spin-polarised): 91 s on 16 vCPUs (Intel Xeon).", "r²SCAN+U single point with independent-particle optics (24 atoms, 144 k-points, 1 k-point for the optics, 48 empty bands, spin-polarised): 2.8 min on 16 vCPUs (Intel Xeon).", "Together these used 1.8 vCPU-hours."]}}